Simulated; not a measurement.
{"material": "monolayer SnS on Pb(111)", "family": "contacts to monolayer semiconductors", "design": {"channel": "SnS", "contact": "Pb", "face": null}, "system": "monolayer SnS on Pb(111)", "channel": "SnS", "contact": "Pb", "contact_structure": "fcc", "contact_face": "(111)", "method": "One unstrained sheet on a slab of the contact, relaxed in r²SCAN+rVV10 by our DFT code, with 0.1 eV of Gaussian smearing, from a structure that the learned potential PET-MAD had chosen and relaxed. The free sheet's HSE06 band edges, with spin–orbit shifts from r²SCAN in VASP, are placed by the electrostatic potential at the sheet's innermost atoms. The values are the cells' weighted mean.", "check_against_measurements": {"summary": "Against published spectra of 18 monolayers on clean conductors (such as those of Bruix et al.), hole barriers were 0.20 eV off (root mean square, and 0.64 at worst), and the change from one channel to another 0.13 eV off, while three monolayer transistors' electron barriers (Xing et al. and Liu et al.) were 0.16 to 0.63 eV under the calculated ones. The change from one contact to another is much less sure: in those spectra it was 0.23 eV off, no better than predicting no change (0.20), and in devices, mostly of thicker flakes that were calculated as one sheet, it was 0.34 eV off against 0.42, a gain that rests on one laboratory's series, with only 5 of 14 large calculated changes measured at half their size or more. One more measured contact gave no result, as its relaxation didn't settle. A later comparison, with one spectrum each of MoSSe, WSSe, PtTe₂, phosphorene, arsenene and PbI₂ (such as that of Sakano et al.), was worse: their hole barriers were 0.38 eV off (0.73 for phosphorene), and a change of channel 0.41 eV, against 0.73 for predicting none. Beyond those, only the dichalcogenides of Mo and W, PtSe₂, InSe and GaSe were compared. The other properties, the metallic compounds and most of the other contacts weren't.", "properties": {"electron barrier": {"bar": "missed, with an error of 0.23 eV in a change of contact in spectra, against 0.20 for predicting no change, though it met the bar in devices and, over all the spectra, for a change of channel", "least_change_taken_as_resolved": "0.45 eV"}, "hole barrier": {"bar": "missed, with an error of 0.23 eV in a change of contact in spectra, against 0.20 for predicting no change, though it met the bar in devices and, over all the spectra, for a change of channel", "least_change_taken_as_resolved": "0.45 eV"}}, "failed": {"a barrier's change between two contacts, against spectra": "an error in a change of 0.23 eV, against a bar of 0.40 and 0.20 for predicting no change, though it beat that against devices"}}, "limits": "This is an ideal, clean and static contact to an undoped sheet, unlike a metal that is evaporated straight onto one. The free sheet's edges are moved rigidly, which leaves out the contact's screening of the gap and the mixing of their states. Barriers read from transistors can be far lower. Only pure Fe, Co and Ni have spin, and no charge density wave is looked for, though a contact's free top layer can relax into one. The sheet can shift one thin slab's work function by up to about 0.3 eV.", "definitions": "The electron barrier is the sheet's conduction edge less the Fermi level, and the hole barrier the Fermi level less its valence edge. The spacing is between the two facing planes of atoms. The work of separation parts the two without letting either relax.", "free_sheet": {"structure": "puckered", "lattice_A": [3.959, 4.351], "ionisation_energy_eV": 5.134, "electron_affinity_eV": 2.996}, "values": {"electron_barrier_eV": 0.751, "hole_barrier_eV": 1.387, "work_function_of_slab_underside_eV": 3.834, "vacuum_level_change_on_adding_sheet_eV": 0.022, "rigid_work_of_separation_J_per_m2": 0.469, "spacing_between_outer_planes_A": 3.256}, "cells": [{"contact_thickness": "4 planes", "contact_strains": [0.0344, -0.0357], "area_A2": 137.8, "weight": 0.5, "values": {"electron_barrier_eV": 0.849, "hole_barrier_eV": 1.289, "work_function_of_slab_underside_eV": 3.953, "vacuum_level_change_on_adding_sheet_eV": -0.005, "rigid_work_of_separation_J_per_m2": 0.455, "spacing_between_outer_planes_A": 3.27}, "largest_force_eV_per_A": 0.027, "structure_from_learned_potential": {"cell_A": [[3.959, 8.701, 0.0], [-11.878, 8.701, 0.0], [0.0, 0.0, 28.765]], "symbols": ["Sn", "Sn", "S", "S", "Sn", "Sn", "S", "S", "Sn", "Sn", "S", "S", "Sn", "Sn", "S", "S", "Sn", "Sn", "S", "S", "Sn", "Sn", "S", "S", "Sn", "Sn", "S", "S", "Sn", "Sn", "S", "S", "Pb", "Pb", "Pb", "Pb", "Pb", "Pb", "Pb", "Pb", "Pb", "Pb", "Pb", "Pb", "Pb", "Pb", "Pb", "Pb", "Pb", "Pb", "Pb", "Pb", "Pb", "Pb", "Pb", "Pb", "Pb", "Pb", "Pb", "Pb", "Pb", "Pb", "Pb", "Pb", "Pb", "Pb", "Pb", "Pb", "Pb", "Pb", "Pb", "Pb", "Pb", "Pb", "Pb", "Pb", "Pb", "Pb", "Pb", "Pb", "Pb", "Pb", "Pb", "Pb"], "positions_A": [[-13.25, 20.456, 18.823], [-11.278, 22.644, 21.762], [-13.252, 20.877, 21.377], [-11.264, 23.025, 19.193], [-13.243, 24.806, 18.868], [-11.27, 26.999, 21.748], [-13.25, 25.232, 21.414], [-11.272, 27.37, 19.165], [-9.291, 16.095, 18.807], [-7.322, 18.291, 21.747], [-9.292, 16.526, 21.366], [-7.306, 18.683, 19.176], [-9.289, 20.457, 18.86], [-7.313, 22.648, 21.759], [-9.292, 20.88, 21.406], [-7.31, 23.015, 19.182], [-9.284, 24.796, 18.838], [-7.311, 26.992, 21.731], [-9.29, 25.232, 21.393], [-7.316, 27.38, 19.148], [-5.326, 11.741, 18.819], [-3.358, 13.939, 21.737], [-5.332, 12.178, 21.378], [-3.353, 14.332, 19.159], [-5.334, 16.107, 18.846], [-3.357, 18.297, 21.765], [-5.334, 16.528, 21.394], [-3.346, 18.666, 19.194], [-5.319, 20.452, 18.856], [-3.351, 22.645, 21.738], [-5.329, 20.882, 21.408], [-3.358, 23.023, 19.152], [-8.626, 8.13, 15.625], [-9.524, 11.497, 15.57], [-4.368, 4.109, 15.636], [-5.253, 7.472, 15.587], [-6.167, 10.821, 15.579], [-7.087, 14.156, 15.605], [-0.1, 0.107, 15.632], [-1.0, 3.456, 15.606], [-1.902, 6.806, 15.572], [-2.822, 10.132, 15.593], [-3.748, 13.498, 15.611], [1.451, 6.132, 15.58], [0.528, 9.485, 15.604], [-6.497, 16.064, 12.806], [0.508, 2.008, 12.806], [-2.234, 12.048, 12.806], [-7.106, 6.693, 12.806], [-8.02, 10.04, 12.806], [-8.934, 13.387, 12.806], [2.03, 8.032, 12.806], [-2.843, 2.677, 12.806], [-3.756, 6.024, 12.806], [-4.67, 9.371, 12.806], [-5.584, 12.717, 12.806], [-0.406, 5.355, 12.806], [-1.32, 8.701, 12.806], [-8.426, 15.394, 9.756], [-1.421, 1.339, 9.756], [-4.162, 11.379, 9.756], [-5.076, 14.725, 9.756], [-9.949, 9.371, 9.756], [1.015, 4.016, 9.756], [0.102, 7.363, 9.756], [-0.812, 10.709, 9.756], [-5.685, 5.355, 9.756], [-6.599, 8.701, 9.756], [-7.513, 12.048, 9.756], [-2.335, 4.685, 9.756], [-3.249, 8.032, 9.756], [1.523, 6.024, 7.0], [0.609, 9.371, 7.0], [-6.091, 10.709, 7.0], [-7.005, 14.056, 7.0], [0.0, 0.0, 7.0], [-0.914, 3.347, 7.0], [-1.827, 6.693, 7.0], [-2.741, 10.04, 7.0], [-3.655, 13.387, 7.0], [-8.528, 8.032, 7.0], [-9.442, 11.379, 7.0], [-4.264, 4.016, 7.0], [-5.178, 7.363, 7.0]]}, "structure_after_dft": {"cell_A": [[3.959, 8.701, 0.0], [-11.878, 8.701, 0.0], [0.0, 0.0, 28.765]], "symbols": ["Sn", "Sn", "S", "S", "Sn", "Sn", "S", "S", "Sn", "Sn", "S", "S", "Sn", "Sn", "S", "S", "Sn", "Sn", "S", "S", "Sn", "Sn", "S", "S", "Sn", "Sn", "S", "S", "Sn", "Sn", "S", "S", "Pb", "Pb", "Pb", "Pb", "Pb", "Pb", "Pb", "Pb", "Pb", "Pb", "Pb", "Pb", "Pb", "Pb", "Pb", "Pb", "Pb", "Pb", "Pb", "Pb", "Pb", "Pb", "Pb", "Pb", "Pb", "Pb", "Pb", "Pb", "Pb", "Pb", "Pb", "Pb", "Pb", "Pb", "Pb", "Pb", "Pb", "Pb", "Pb", "Pb", "Pb", "Pb", "Pb", "Pb", "Pb", "Pb", "Pb", "Pb", "Pb", "Pb", "Pb", "Pb"], "positions_A": [[-13.254, 20.459, 18.792], [-11.277, 22.622, 21.73], [-13.253, 20.868, 21.357], [-11.268, 23.029, 19.168], [-13.244, 24.799, 18.849], [-11.266, 26.993, 21.712], [-13.248, 25.231, 21.398], [-11.269, 27.379, 19.136], [-9.297, 16.107, 18.782], [-7.319, 18.264, 21.728], [-9.295, 16.518, 21.355], [-7.311, 18.682, 19.164], [-9.289, 20.448, 18.838], [-7.31, 22.64, 21.721], [-9.291, 20.875, 21.386], [-7.31, 23.024, 19.151], [-9.287, 24.803, 18.821], [-7.311, 26.974, 21.716], [-9.292, 25.229, 21.386], [-7.314, 27.382, 19.141], [-5.335, 11.753, 18.794], [-3.357, 13.914, 21.72], [-5.335, 12.172, 21.366], [-3.354, 14.333, 19.152], [-5.334, 16.104, 18.816], [-3.355, 18.281, 21.728], [-5.334, 16.52, 21.371], [-3.35, 18.674, 19.163], [-5.325, 20.449, 18.843], [-3.348, 22.635, 21.71], [-5.33, 20.881, 21.398], [-3.353, 23.03, 19.132], [-8.6, 8.166, 15.55], [-9.519, 11.516, 15.522], [-4.333, 4.153, 15.551], [-5.252, 7.502, 15.527], [-6.18, 10.824, 15.533], [-7.074, 14.176, 15.572], [-0.062, 0.152, 15.55], [-0.982, 3.487, 15.538], [-1.913, 6.823, 15.525], [-2.822, 10.14, 15.564], [-3.713, 13.533, 15.561], [1.434, 6.124, 15.549], [0.55, 9.505, 15.57], [-6.497, 16.064, 12.761], [0.508, 2.008, 12.761], [-2.234, 12.048, 12.761], [-7.106, 6.693, 12.761], [-8.02, 10.04, 12.761], [-8.934, 13.387, 12.761], [2.03, 8.032, 12.761], [-2.843, 2.677, 12.761], [-3.756, 6.024, 12.761], [-4.67, 9.371, 12.761], [-5.584, 12.717, 12.761], [-0.406, 5.355, 12.761], [-1.32, 8.701, 12.761], [-8.426, 15.394, 9.833], [-1.421, 1.339, 9.833], [-4.162, 11.379, 9.833], [-5.076, 14.725, 9.833], [-9.949, 9.371, 9.833], [1.015, 4.016, 9.833], [0.102, 7.363, 9.833], [-0.812, 10.709, 9.833], [-5.685, 5.355, 9.833], [-6.599, 8.701, 9.833], [-7.513, 12.048, 9.833], [-2.335, 4.685, 9.833], [-3.249, 8.032, 9.833], [1.523, 6.024, 7.081], [0.609, 9.371, 7.081], [-6.091, 10.709, 7.081], [-7.005, 14.056, 7.081], [0.0, 0.0, 7.081], [-0.914, 3.347, 7.081], [-1.827, 6.693, 7.081], [-2.741, 10.04, 7.081], [-3.655, 13.387, 7.081], [-8.528, 8.032, 7.081], [-9.442, 11.379, 7.081], [-4.264, 4.016, 7.081], [-5.178, 7.363, 7.081]]}}, {"contact_thickness": "5 planes", "contact_strains": [0.0344, -0.0357], "area_A2": 137.8, "weight": 0.5, "values": {"electron_barrier_eV": 0.652, "hole_barrier_eV": 1.486, "work_function_of_slab_underside_eV": 3.716, "vacuum_level_change_on_adding_sheet_eV": 0.049, "rigid_work_of_separation_J_per_m2": 0.483, "spacing_between_outer_planes_A": 3.242}, "largest_force_eV_per_A": 0.015, "structure_from_learned_potential": {"cell_A": [[3.959, 8.701, 0.0], [-11.878, 8.701, 0.0], [0.0, 0.0, 31.619]], "symbols": ["Sn", "Sn", "S", "S", "Sn", "Sn", "S", "S", "Sn", "Sn", "S", "S", "Sn", "Sn", "S", "S", "Sn", "Sn", "S", "S", "Sn", "Sn", "S", "S", "Sn", "Sn", "S", "S", "Sn", "Sn", "S", "S", "Pb", "Pb", "Pb", "Pb", "Pb", "Pb", "Pb", "Pb", "Pb", "Pb", "Pb", "Pb", "Pb", "Pb", "Pb", "Pb", "Pb", "Pb", "Pb", "Pb", "Pb", "Pb", "Pb", "Pb", "Pb", "Pb", "Pb", "Pb", "Pb", "Pb", "Pb", "Pb", "Pb", "Pb", "Pb", "Pb", "Pb", "Pb", "Pb", "Pb", "Pb", "Pb", "Pb", "Pb", "Pb", "Pb", "Pb", "Pb", "Pb", "Pb", "Pb", "Pb", "Pb", "Pb", "Pb", "Pb", "Pb", "Pb", "Pb", "Pb", "Pb", "Pb", "Pb", "Pb", "Pb"], "positions_A": [[-8.025, 17.412, 21.715], [-6.057, 19.615, 24.598], [-8.034, 17.85, 24.256], [-6.06, 19.989, 22.011], [-8.036, 21.761, 21.665], [-6.064, 23.953, 24.594], [-8.04, 22.201, 24.226], [-6.058, 24.35, 22.013], [-4.072, 13.07, 21.71], [-2.097, 15.263, 24.612], [-4.076, 13.498, 24.252], [-2.096, 15.634, 22.034], [-4.071, 17.409, 21.688], [-2.1, 19.607, 24.584], [-4.079, 17.853, 24.242], [-2.103, 19.999, 21.997], [-4.079, 21.773, 21.673], [-2.104, 23.957, 24.619], [-4.078, 22.196, 24.227], [-2.09, 24.341, 22.05], [-0.116, 8.722, 21.696], [1.859, 10.91, 24.618], [-0.118, 9.144, 24.243], [1.866, 11.282, 22.048], [-0.107, 13.06, 21.706], [1.861, 15.261, 24.586], [-0.116, 13.501, 24.253], [1.856, 15.643, 21.995], [-0.119, 17.416, 21.656], [1.852, 19.602, 24.608], [-0.121, 17.847, 24.218], [1.866, 19.999, 22.036], [-8.626, 8.182, 18.457], [-9.541, 11.496, 18.473], [-4.372, 4.17, 18.459], [-5.272, 7.496, 18.454], [-6.19, 10.86, 18.489], [-7.138, 14.18, 18.536], [-0.113, 0.146, 18.474], [-1.007, 3.495, 18.455], [-1.927, 6.825, 18.491], [-2.865, 10.17, 18.526], [-3.775, 13.524, 18.495], [1.413, 6.166, 18.496], [0.477, 9.496, 18.518], [-6.497, 16.064, 15.661], [0.508, 2.008, 15.661], [-2.234, 12.048, 15.661], [-7.106, 6.693, 15.661], [-8.02, 10.04, 15.661], [-8.934, 13.387, 15.661], [2.03, 8.032, 15.661], [-2.843, 2.677, 15.661], [-3.756, 6.024, 15.661], [-4.67, 9.371, 15.661], [-5.584, 12.717, 15.661], [-0.406, 5.355, 15.661], [-1.32, 8.701, 15.661], [-8.426, 15.394, 12.75], [-1.421, 1.339, 12.75], [-4.162, 11.379, 12.75], [-5.076, 14.725, 12.75], [-9.949, 9.371, 12.75], [1.015, 4.016, 12.75], [0.102, 7.363, 12.75], [-0.812, 10.709, 12.75], [-5.685, 5.355, 12.75], [-6.599, 8.701, 12.75], [-7.513, 12.048, 12.75], [-2.335, 4.685, 12.75], [-3.249, 8.032, 12.75], [1.523, 6.024, 9.771], [0.609, 9.371, 9.771], [-6.091, 10.709, 9.771], [-7.005, 14.056, 9.771], [0.0, 0.0, 9.771], [-0.914, 3.347, 9.771], [-1.827, 6.693, 9.771], [-2.741, 10.04, 9.771], [-3.655, 13.387, 9.771], [-8.528, 8.032, 9.771], [-9.442, 11.379, 9.771], [-4.264, 4.016, 9.771], [-5.178, 7.363, 9.771], [-0.406, 5.355, 7.0], [-1.32, 8.701, 7.0], [-8.02, 10.04, 7.0], [-8.934, 13.387, 7.0], [2.03, 8.032, 7.0], [-2.843, 2.677, 7.0], [-3.756, 6.024, 7.0], [-4.67, 9.371, 7.0], [-5.584, 12.717, 7.0], [-6.497, 16.064, 7.0], [0.508, 2.008, 7.0], [-2.234, 12.048, 7.0], [-7.106, 6.693, 7.0]]}, "structure_after_dft": {"cell_A": [[3.959, 8.701, 0.0], [-11.878, 8.701, 0.0], [0.0, 0.0, 31.619]], "symbols": ["Sn", "Sn", "S", "S", "Sn", "Sn", "S", "S", "Sn", "Sn", "S", "S", "Sn", "Sn", "S", "S", "Sn", "Sn", "S", "S", "Sn", "Sn", "S", "S", "Sn", "Sn", "S", "S", "Sn", "Sn", "S", "S", "Pb", "Pb", "Pb", "Pb", "Pb", "Pb", "Pb", "Pb", "Pb", "Pb", "Pb", "Pb", "Pb", "Pb", "Pb", "Pb", "Pb", "Pb", "Pb", "Pb", "Pb", "Pb", "Pb", "Pb", "Pb", "Pb", "Pb", "Pb", "Pb", "Pb", "Pb", "Pb", "Pb", "Pb", "Pb", "Pb", "Pb", "Pb", "Pb", "Pb", "Pb", "Pb", "Pb", "Pb", "Pb", "Pb", "Pb", "Pb", "Pb", "Pb", "Pb", "Pb", "Pb", "Pb", "Pb", "Pb", "Pb", "Pb", "Pb", "Pb", "Pb", "Pb", "Pb", "Pb", "Pb"], "positions_A": [[-8.03, 17.409, 21.644], [-6.054, 19.61, 24.518], [-8.037, 17.85, 24.19], [-6.059, 19.997, 21.938], [-8.041, 21.764, 21.579], [-6.062, 23.928, 24.522], [-8.043, 22.193, 24.15], [-6.057, 24.353, 21.952], [-4.076, 13.061, 21.632], [-2.098, 15.257, 24.529], [-4.079, 13.493, 24.181], [-2.1, 15.646, 21.957], [-4.075, 17.413, 21.612], [-2.097, 19.588, 24.511], [-4.082, 17.85, 24.173], [-2.101, 20.0, 21.933], [-4.084, 21.769, 21.58], [-2.107, 23.935, 24.539], [-4.081, 22.184, 24.146], [-2.098, 24.35, 21.976], [-0.118, 8.715, 21.607], [1.856, 10.897, 24.538], [-0.12, 9.136, 24.163], [1.859, 11.296, 21.973], [-0.112, 13.061, 21.636], [1.865, 15.252, 24.508], [-0.12, 13.502, 24.187], [1.86, 15.649, 21.925], [-0.125, 17.416, 21.563], [1.852, 19.577, 24.53], [-0.123, 17.836, 24.136], [1.862, 20.003, 21.967], [-8.616, 8.177, 18.35], [-9.524, 11.476, 18.372], [-4.343, 4.159, 18.349], [-5.273, 7.462, 18.359], [-6.146, 10.834, 18.377], [-7.063, 14.199, 18.376], [-0.076, 0.146, 18.353], [-1.005, 3.471, 18.351], [-1.896, 6.8, 18.377], [-2.792, 10.188, 18.378], [-3.721, 13.533, 18.359], [1.476, 6.166, 18.373], [0.54, 9.509, 18.368], [-6.497, 16.064, 15.626], [0.508, 2.008, 15.626], [-2.234, 12.048, 15.626], [-7.106, 6.693, 15.626], [-8.02, 10.04, 15.626], [-8.934, 13.387, 15.626], [2.03, 8.032, 15.626], [-2.843, 2.677, 15.626], [-3.756, 6.024, 15.626], [-4.67, 9.371, 15.626], [-5.584, 12.717, 15.626], [-0.406, 5.355, 15.626], [-1.32, 8.701, 15.626], [-8.426, 15.394, 12.781], [-1.421, 1.339, 12.781], [-4.162, 11.379, 12.781], [-5.076, 14.725, 12.781], [-9.949, 9.371, 12.781], [1.015, 4.016, 12.781], [0.102, 7.363, 12.781], [-0.812, 10.709, 12.781], [-5.685, 5.355, 12.781], [-6.599, 8.701, 12.781], [-7.513, 12.048, 12.781], [-2.335, 4.685, 12.781], [-3.249, 8.032, 12.781], [1.523, 6.024, 9.893], [0.609, 9.371, 9.893], [-6.091, 10.709, 9.893], [-7.005, 14.056, 9.893], [0.0, 0.0, 9.893], [-0.914, 3.347, 9.893], [-1.827, 6.693, 9.893], [-2.741, 10.04, 9.893], [-3.655, 13.387, 9.893], [-8.528, 8.032, 9.893], [-9.442, 11.379, 9.893], [-4.264, 4.016, 9.893], [-5.178, 7.363, 9.893], [-0.406, 5.355, 7.198], [-1.32, 8.701, 7.198], [-8.02, 10.04, 7.198], [-8.934, 13.387, 7.198], [2.03, 8.032, 7.198], [-2.843, 2.677, 7.198], [-3.756, 6.024, 7.198], [-4.67, 9.371, 7.198], [-5.584, 12.717, 7.198], [-6.497, 16.064, 7.198], [0.508, 2.008, 7.198], [-2.234, 12.048, 7.198], [-7.106, 6.693, 7.198]]}}], "run_times": ["starting structure from the learned potential PET-MAD, 2 runs (84 to 97 atoms): 36 s each on 16 vCPUs (AMD EPYC).", "r²SCAN+rVV10 relaxation in our DFT code (84 atoms): 583 s on 16 vCPUs (AMD EPYC).", "r²SCAN+rVV10 single point in our DFT code, 2 runs (84 to 97 atoms): 148 to 231 s each on 60 vCPUs (AMD EPYC).", "r²SCAN+rVV10 single points on the whole and its two parts in our DFT code (84 atoms): 161 s on 16 vCPUs (AMD EPYC).", "r²SCAN+rVV10 relaxation in our DFT code (97 atoms): 283 s on 60 vCPUs (AMD EPYC).", "r²SCAN+rVV10 single points on the whole and its two parts in our DFT code (97 atoms): 199 s on 60 vCPUs (AMD EPYC)."]}